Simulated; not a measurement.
{"formula": "CeAu3Al7", "space_group": "R-3c", "property": "plasma frequency and Fermi velocity", "method": {"name": "r²SCAN", "program": "The DFT code and BoltzTraP2 26.3.1", "known_error": "In our tests on 28 metals, its plasma frequencies missed the measured ones by 13% in the median and were mostly too high, most of all in the magnets Fe and FeSn, at 1.7 and 2.6 times the measured."}, "notes": ["BoltzTraP2 interpolated the bands from 4225 irreducible k-points. The sums over the Fermi surface are at 300 K, without spin–orbit coupling, averaged over magnetic domains. The plasma frequency is Drude's, unscreened. All electrons are taken to have one mean free path λ, which isn't calculated. Correlations that make electrons heavier are left out.", "These are the figures of the magnetic order that is given, and can change much with that order.", "Where Ce's 4f states lie at the Fermi level, their correlation can make the real velocity and plasma frequency far lower.", "The remaining notes are on the crystal's structure and ground state.", "r²SCAN leaves the 4f electron of trivalent Ce at the Fermi level, which can make an insulator a metal. A partly filled 4f shell has several states in r²SCAN, and a calculation can end in one that is up to 0.1 eV per atom above the lowest.", "r²SCAN can give a metal moments that are too large, or that the real one lacks, and can choose the wrong order."], "caution": "The crystal's structure or ground state is in some doubt; see the notes after the results.", "structure": {"cell": {"a": 8.12, "c": 21.135}, "sites": [["Ce", "6b", 0, 0, 0], ["Au", "18e", 0.3215, 0, 0.25], ["Al", "6a", 0, 0, 0.25], ["Al", "36f", 0.0102, 0.2042, 0.1371]], "relaxed_in": "r²SCAN", "starting_structure": "a measured one from the Crystallography Open Database"}, "values": {"plasma_frequency_eV": 2.99, "rms_fermi_velocity_1e5_m_per_s": 5.11, "resistivity_times_mean_free_path_1e-16_ohm_m2": 30.8, "lowest_plasma_frequency_eV": 1.8, "highest_plasma_frequency_eV": 3.43, "resistivity_times_mean_free_path_along_best_axis_1e-16_ohm_m2": 24.2, "resistivity_times_mean_free_path_along_worst_axis_1e-16_ohm_m2": 67.7}, "ground_state": {"method": "r²SCAN", "program": "dft", "energy_above_hull_meV_per_atom": 20, "magnetic_order": "antiferromagnetic", "kind_of_order_is_decided_in_this_method": false}, "notes_on_the_results": {"notes": ["The plasma frequency is 3.43 eV in the ab plane and 1.80 along c, with a root mean square of 2.99. On their own k-mesh, these sums have 0.24 states per eV and atom at the Fermi level.", "The resistivity times λ is 24.2 × 10⁻¹⁶ Ω m² in the ab plane and 67.7 along c, with a harmonic mean of 30.8.", "The remaining notes are on the crystal's structure and ground state.", "The magnetic order is undecided, since the states that were compared may fill their orbitals differently."]}, "run_times": {"this_property": ["r²SCAN single point with band energies, 23 runs (44 atoms, 108 k-points, spin-polarised): from 4.7 min (bands at 33 k-points) to 21 min (bands at 469 k-points) on 16 vCPUs (AMD EPYC), summing to 4.9 h.", "BoltzTraP2, band interpolation and Boltzmann transport, 5 runs (44 atoms, 20 bands): from 4 s (33 irreducible k-points) to 15 s (1,505 irreducible k-points) on 4 vCPUs, summing to 32 s.", "BoltzTraP2, band interpolation and Boltzmann transport (44 atoms, 20 bands, 4,225 irreducible k-points): 61 s on 32 vCPUs (AMD EPYC).", "Together these used 78 vCPU-hours."]}}